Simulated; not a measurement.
{"formula": "MnPd6Ga3", "space_group": "P2_1/m", "property": "relaxed structure and formation energy", "method": {"name": "r²SCAN", "program": "dft", "known_error": "On magnetic metals in our tests, it missed measured formation enthalpies by 0.08 eV per atom and volumes by 2% on average. Its competing phases and elements may have used any of our builds. Put on one zero, their energies agreed within 0.13 meV per atom in nine of ten, but about one magnetic run in fifty ended in another state."}, "notes": ["A learned potential took the relaxation's first steps, and DFT finished it. No distortion of lower symmetry was looked for, except any that an order of spins or orbitals brings, so the crystal may be unstable against one.", "The hull is built from a list of measured and predicted phases of these elements, in the same method. Most of those were relaxed by a learned potential and then loosely by DFT, which in a few left the potential's cell as it was.", "In our tests the cohesive energies of 22 transition metals missed by 0.4 eV per atom on average, and a compound carries its elements' errors in proportion.", "The states at the Fermi level are averaged over about 0.1 eV.", "A label such as Pd1 counts that element's sites, in the structure's order.", "Our list of phases has no other structure of this formula, so none was compared.", "r²SCAN can give a metal moments that are too large, or that the real one lacks, and can choose the wrong order."], "values": {"formation_energy_eV_per_atom": -0.573, "energy_above_hull_meV_per_atom": 54, "cohesive_energy_eV_per_atom": 4.21, "band_gap_eV": 0.0, "states_at_fermi_level_per_eV_per_atom": 0.32, "unenhanced_sommerfeld_coefficient_mJ_per_K2_per_mol_of_atoms": 0.75, "density_g_per_cm3": 10.19, "volume_Å3_per_atom": 14.71, "magnetic_order": "antiferromagnetic", "kind_of_order_is_decided_in_this_method": true, "net_moment_μB_per_formula_unit": 0.0, "dimensions_of_bonding": 3, "is_polar": false, "nearest_neighbours_Å": {"Pd–Ga": 2.52, "Mn–Pd": 2.73}, "neighbours": {"Mn": "10 Pd at 2.73 to 2.85 Å and 2 Mn at 2.89 Å [cuboctahedron]", "Pd1": "4 Ga (1 at 2.60, 2 at 2.61 and 1 at 2.94 Å), 5 Pd (1 at 2.75, 2 at 2.82 and 2 at 2.84 Å) and 3 Mn (2 at 2.81 and 1 at 2.83 Å) [cuboctahedron]", "Pd2": "5 Ga at 2.52 to 2.64 Å, 6 Pd (2 at 2.83, 2 at 2.90 and 2 at 2.91 Å) and 1 Mn at 2.85 Å", "Pd3": "7 Ga (6 at 2.55 to 2.70 and 1 at 3.19 Å) and 5 Pd (1 at 2.85, 2 at 2.88 and 2 at 2.91 Å)", "Pd4": "4 Ga (2 at 2.58, 1 at 2.63 and 1 at 2.68 Å), 5 Pd (1 at 2.76, 2 at 2.82 and 2 at 2.90 Å) and 3 Mn (2 at 2.82 and 1 at 2.84 Å)", "Pd5": "2 Ga at 2.70 Å, 2 Mn at 2.73 Å and 8 Pd at 2.75 to 2.85 Å [cuboctahedron]", "Pd6": "4 Ga (3 at 2.55 and 1 at 2.61 Å), 7 Pd at 2.78 to 3.03 Å and 1 Mn at 2.79 Å", "Ga1": "10 Pd at 2.55 to 3.19 Å and 2 Ga at 3.17 Å", "Ga2": "8 Pd at 2.52 to 2.70 Å and 4 Ga (2 at 2.88 and 2 at 2.95 Å) [distorted cuboctahedron]", "Ga3": "8 Pd at 2.55 to 2.68 Å and 2 Ga at 2.88 Å"}, "shortest_distances_of_other_pairs_Å": {"Mn–Ga": 3.62}, "lowest_mixture_of_other_formulas": [{"formula": "Pd2Ga", "space_group": "Pnma", "share_of_atoms": 0.6, "formation_energy_eV_per_atom": -0.645, "structure_is_from": "the Materials Project"}, {"formula": "PdGa", "space_group": "P2_13", "share_of_atoms": 0.2, "formation_energy_eV_per_atom": -0.656, "structure_is_from": "the Materials Project"}, {"formula": "MnPd", "space_group": "P4/mmm", "share_of_atoms": 0.2, "formation_energy_eV_per_atom": -0.544, "structure_is_from": "the Materials Project"}], "energy_above_that_mixture_meV_per_atom": 54}, "structure": {"cell": {"a": 8.282, "b": 4.003, "c": 8.949, "beta": 97.37}, "sites": [["Mn", "2e", 0.0501, 0.25, 0.3987], ["Pd", "2e", 0.1737, 0.25, 0.709], ["Pd", "2e", 0.37, 0.25, 0.314], ["Pd", "2e", 0.5607, 0.25, 0.9055], ["Pd", "2e", 0.7303, 0.25, 0.4829], ["Pd", "2e", 0.8615, 0.25, 0.782], ["Pd", "2e", 0.9201, 0.25, 0.0948], ["Ga", "2e", 0.2229, 0.25, 0.0406], ["Ga", "2e", 0.4537, 0.25, 0.6079], ["Ga", "2e", 0.6426, 0.25, 0.1896]], "relaxed_in": "r²SCAN", "before_relaxation": {"source": "a calculated one from the Alexandria database", "space_group": "P2_1/m", "cell": {"a": 8.244, "b": 4.076, "c": 9.07, "beta": 97.92}, "sites": [["Mn", "2e", 0.052, 0.25, 0.3948], ["Pd", "2e", 0.1718, 0.25, 0.7082], ["Pd", "2e", 0.3709, 0.25, 0.315], ["Pd", "2e", 0.5563, 0.25, 0.9043], ["Pd", "2e", 0.7358, 0.25, 0.4829], ["Pd", "2e", 0.8594, 0.25, 0.7824], ["Pd", "2e", 0.9209, 0.25, 0.0945], ["Ga", "2e", 0.2259, 0.25, 0.0389], ["Ga", "2e", 0.4534, 0.25, 0.6061], ["Ga", "2e", 0.6436, 0.25, 0.1904]]}}, "notes_on_the_results": {"notes": ["The formation energy is relative to antiferromagnetic δ-Mn (lower in r²SCAN than its usual form), fcc Pd (ferromagnetic in r²SCAN, unlike the real metal; the moments lower that metal by about 10 meV per Pd atom) and α-Ga."]}, "run_times": {"relaxation_and_ground_state": ["The learned potential PET-OMat, first guess at the structure, which DFT may not use (20 atoms): 8 s on 4 vCPUs (AMD EPYC).", "r²SCAN single point (20 atoms, 36 k-points, spin-polarised): 44 s on 4 vCPUs (Intel Xeon).", "r²SCAN single point, 16 runs (spin-polarised): from 32 s (20 atoms, 168 k-points, light settings) to 2.5 min (40 atoms, 90 k-points, light settings) on 16 vCPUs (Intel Xeon), summing to 20 min.", "r²SCAN relaxation, 5 runs (spin-polarised): from 27 s (20 atoms, 140 k-points, 5 steps) to 3.4 min (40 atoms, 72 k-points, 6 steps) on 16 vCPUs, summing to 12 min.", "r²SCAN single point with band energies (40 atoms, 168 k-points, bands at 146 k-points, spin-polarised): 8.1 min on 16 vCPUs (Intel Xeon).", "Together these used 11 vCPU-hours."]}}